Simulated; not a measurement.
{"formula": "HfZrRh", "space_group": "I4mm", "property": "relaxed structure and formation energy", "method": {"name": "r²SCAN", "program": "dft", "known_error": "On alloys and other crystals with few anions or none in our tests, it missed measured formation enthalpies by 0.05 eV per atom and volumes by 1.5% on average. Its competing phases and elements may have used one too. Put on one zero, their energies agreed within 0.13 meV per atom in nine of ten, but about one magnetic run in fifty ended in another state."}, "notes": ["A learned potential took the relaxation's first steps, and DFT finished it. No distortion of lower symmetry was looked for, except any that an order of spins or orbitals brings, so the crystal may be unstable against one.", "The values with spin–orbit coupling rest on a further run, with no atom moved. All the others leave it out.", "The hull is built from a list of measured and predicted phases of these elements, in the same method. Most of those were relaxed by a learned potential and then loosely by DFT, which in a few left the potential's cell as it was.", "In our tests the cohesive energies of 22 transition metals missed by 0.4 eV per atom on average, and a compound carries its elements' errors in proportion.", "The states at the Fermi level are averaged over about 0.1 eV.", "The formation energy is relative to hcp Hf, ω-Zr (lower in r²SCAN than its usual form) and fcc Rh."], "structure": {"cell": {"a": 3.271, "c": 10.612}, "sites": [["Hf", "2a", 0, 0, 0], ["Zr", "2a", 0, 0, 0.3096], ["Rh", "2a", 0, 0, 0.6499]], "relaxed_in": "r²SCAN", "before_relaxation": {"source": "a calculated one from the Alexandria database", "space_group": "I4mm", "cell": {"a": 3.291, "c": 10.613}, "sites": [["Hf", "2a", 0, 0, 0], ["Zr", "2a", 0, 0, 0.3101], ["Rh", "2a", 0, 0, 0.6489]]}}, "values": {"formation_energy_eV_per_atom": -0.619, "energy_above_hull_meV_per_atom": 14, "cohesive_energy_eV_per_atom": 6.45, "band_gap_eV": 0.0, "states_at_fermi_level_per_eV_per_atom": 0.69, "unenhanced_sommerfeld_coefficient_mJ_per_K2_per_mol_of_atoms": 1.62, "density_g_per_cm3": 10.9, "volume_Å3_per_atom": 18.92, "magnetic_order": "none", "formation_energy_with_spin_orbit_eV_per_atom": -0.623, "band_gap_with_spin_orbit_eV": 0.0, "states_at_fermi_level_with_spin_orbit_per_eV_per_atom": 0.68, "dimensions_of_bonding": 3, "is_polar": true, "nearest_neighbours_Å": {"Hf–Rh": 2.81, "Zr–Rh": 2.87}, "neighbours": {"Hf": "4 Rh at 2.81 Å, 5 Zr (4 at 3.07 and 1 at 3.29 Å) and 4 Hf at 3.27 Å", "Zr": "4 Rh at 2.87 Å, 5 Hf (4 at 3.07 and 1 at 3.29 Å) and 4 Zr at 3.27 Å", "Rh": "4 Hf at 2.81 Å, 4 Zr at 2.87 Å and 4 Rh at 3.27 Å"}, "lowest_mixture_of_other_formulas": [{"formula": "HfZrRh2", "space_group": "Cmcm", "share_of_atoms": 0.444, "formation_energy_eV_per_atom": -0.929, "structure_is_from": "OQMD"}, {"formula": "HfZr2", "space_group": "P6/mmm", "share_of_atoms": 0.333, "formation_energy_eV_per_atom": -0.03, "structure_is_from": "OQMD"}, {"formula": "HfRh", "space_group": "Cmcm", "share_of_atoms": 0.222, "formation_energy_eV_per_atom": -0.946, "structure_is_by_analogy": true}], "energy_above_that_mixture_meV_per_atom": 14}, "notes_on_the_results": {"notes": ["Another structure of this formula, one built by analogy with a form of HfZrIr, in space group Pnma, lies 9 meV per atom below the crystal. That structure has a formation energy of −0.628 eV per atom and 20.0 Å³ per atom, and is listed with 12 atoms in its primitive cell. On its own mesh of k-points, that structure's gap is zero in r²SCAN.", "The relaxed crystal is itself among the listed phases, one from OQMD.", "No lower state came from starting with parallel or opposed spins."]}, "run_times": {"relaxation_and_ground_state": ["The learned potential PET-MAD, first guess at the structure, which DFT may not use (3 atoms): 12 s on 4 vCPUs (Intel Xeon).", "r²SCAN single point, 8 runs: from 5 s (3 atoms, 576 k-points, light settings) to 32 s (6 atoms, 288 k-points, spin-polarised, light settings) on 4 vCPUs (AMD EPYC), summing to 2.1 min.", "r²SCAN relaxation (3 atoms, 800 k-points, 6 steps): 21 s on 4 vCPUs (AMD EPYC).", "r²SCAN relaxation (3 atoms, 4,000 k-points, 5 steps): 16 s on 16 vCPUs (AMD EPYC).", "r²SCAN single point with band energies (3 atoms, 800 k-points, bands at 348 k-points): 17 s on 4 vCPUs (AMD EPYC).", "r²SCAN single point with density of states (3 atoms, 3,087 k-points): 25 s on 4 vCPUs (AMD EPYC).", "r²SCAN+SOC single point with density of states (3 atoms, 3,087 k-points): 21 s on 16 vCPUs (AMD EPYC).", "Together these used 23 vCPU-minutes."]}}